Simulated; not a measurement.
{"formula": "BaPdCr2O8", "space_group": "P-3", "property": "infrared spectrum", "method": {"name": "r²SCAN, from the harmonic vibrations at Γ and the Born charges, with those charges from Berry phases, and with the electronic permittivity in HSE06", "program": "dft", "known_error": "In our tests of r²SCAN on 200 measured infrared and Raman lines of 41 crystals, half of the frequencies were within 1.6% and nine in ten within 7%, soft ones worst, but no intensity was compared with a measurement; none of those tests was on a magnet."}, "notes": ["In our tests HSE06's electronic permittivity was 5% below the measured one in MnO, and 7 to 25% below PBEsol+U's in four oxides.", "By symmetry, the optical modes are 5Ag + 5Eg, seen in Raman spectra alone; and 6Au + 6Eu, seen in infrared spectra alone.", "Only a few kinds of bond are examined in naming a mode's motion, so it may also stretch others.", "The lines are at their harmonic, transverse frequencies. Stability away from Γ wasn't calculated. Intensities are areas, averaged over directions and for a mole of the formula as it's written. A relative one has the largest as 100, and is null where symmetry forbids the line. Brackets give the direction of the field that is absorbed. Only the main shares of the kinetic energy are given.", "The remaining notes are on the crystal's structure and ground state.", "r²SCAN can choose the wrong magnetic order, or give one to a crystal that really has none."], "caution": "The crystal's structure or ground state is in some doubt; see the notes after the results.", "structure": {"cell": {"a": 5.247, "c": 7.489}, "sites": [["Ba", "1a", 0, 0, 0], ["Pd", "1b", 0, 0, 0.5], ["Cr", "2d", "1/3", "2/3", 0.2526], ["O", "2d", "1/3", "2/3", 0.0343], ["O", "6g", 0.0697, 0.3399, 0.3181]], "relaxed_in": "r²SCAN", "starting_structure": "a calculated one from the Alexandria database"}, "values": {"infrared_active_lines": 12, "strongest_line_cm-1": 868, "its_intensity_km_per_mol": 5938, "total_intensity_km_per_mol": 8421, "highest_polar_longitudinal_frequency_cm-1": 972, "lines": [{"frequency_cm-1": 75, "symmetry": "Eu (⊥ c)", "relative_intensity": 2, "raman_active": false, "kinetic_energy": "Ba 68%"}, {"frequency_cm-1": 95, "symmetry": "Eg", "relative_intensity": null, "raman_active": true, "kinetic_energy": "O 75%, Cr 25%", "motion": "shifts CrO₄ groups"}, {"frequency_cm-1": 123, "symmetry": "Au (∥ c)", "relative_intensity": 2, "raman_active": false, "kinetic_energy": "Ba 71%"}, {"frequency_cm-1": 127, "symmetry": "Eu (⊥ c)", "relative_intensity": 0, "raman_active": false, "kinetic_energy": "O 89%", "motion": "turns CrO₄ groups"}, {"frequency_cm-1": 131, "symmetry": "Ag", "relative_intensity": null, "raman_active": true, "kinetic_energy": "O 63%, Cr 37%", "motion": "shifts CrO₄ groups"}, {"frequency_cm-1": 163, "symmetry": "Au (∥ c)", "relative_intensity": 0, "raman_active": false, "kinetic_energy": "O 63%, Pd 30%", "motion": "turns CrO₄ groups"}, {"frequency_cm-1": 181, "symmetry": "Eg", "relative_intensity": null, "raman_active": true, "kinetic_energy": "O 81%, Cr 19%", "motion": "turns CrO₄ groups"}, {"frequency_cm-1": 211, "symmetry": "Eu (⊥ c)", "relative_intensity": 5, "raman_active": false, "kinetic_energy": "Pd 53%, O 35%"}, {"frequency_cm-1": 237, "symmetry": "Ag", "relative_intensity": null, "raman_active": true, "kinetic_energy": "O 83%, Cr 17%", "motion": "turns CrO₄ groups"}, {"frequency_cm-1": 278, "symmetry": "Au (∥ c)", "relative_intensity": 0, "raman_active": false, "kinetic_energy": "O 49%, Pd 37%"}, {"frequency_cm-1": 358, "symmetry": "Eu (⊥ c)", "relative_intensity": 0, "raman_active": false, "kinetic_energy": "O 94%", "motion": "bends CrO₄ groups"}, {"frequency_cm-1": 362, "symmetry": "Eg", "relative_intensity": null, "raman_active": true, "kinetic_energy": "O 98%", "motion": "bends CrO₄ groups"}, {"frequency_cm-1": 387, "symmetry": "Ag", "relative_intensity": null, "raman_active": true, "kinetic_energy": "O 86%", "motion": "bends CrO₄ groups"}, {"frequency_cm-1": 391, "symmetry": "Au (∥ c)", "relative_intensity": 0, "raman_active": false, "kinetic_energy": "O 81%, Cr 15%", "motion": "bends CrO₄ groups"}, {"frequency_cm-1": 429, "symmetry": "Eg", "relative_intensity": null, "raman_active": true, "kinetic_energy": "O 79%, Cr 21%", "motion": "bends CrO₄ groups"}, {"frequency_cm-1": 431, "symmetry": "Eu (⊥ c)", "relative_intensity": 0, "raman_active": false, "kinetic_energy": "O 76%, Cr 22%", "motion": "bends CrO₄ groups"}, {"frequency_cm-1": 866, "symmetry": "Ag", "relative_intensity": null, "raman_active": true, "kinetic_energy": "O 98%", "motion": "stretches Cr–O symmetrically"}, {"frequency_cm-1": 868, "symmetry": "Eu (⊥ c)", "relative_intensity": 100, "raman_active": false, "kinetic_energy": "O 67%, Cr 33%", "motion": "stretches Cr–O antisymmetrically"}, {"frequency_cm-1": 874, "symmetry": "Au (∥ c)", "relative_intensity": 2, "raman_active": false, "kinetic_energy": "O 95%", "motion": "stretches Cr–O"}, {"frequency_cm-1": 884, "symmetry": "Eg", "relative_intensity": null, "raman_active": true, "kinetic_energy": "O 67%, Cr 33%", "motion": "stretches Cr–O antisymmetrically"}, {"frequency_cm-1": 907, "symmetry": "Au (∥ c)", "relative_intensity": 27, "raman_active": false, "kinetic_energy": "O 73%, Cr 27%", "motion": "stretches Cr–O antisymmetrically"}, {"frequency_cm-1": 952, "symmetry": "Ag", "relative_intensity": null, "raman_active": true, "kinetic_energy": "O 69%, Cr 31%", "motion": "stretches Cr–O antisymmetrically"}]}, "ground_state": {"method": "r²SCAN", "program": "dft", "energy_above_hull_meV_per_atom": 40, "magnetic_order": "ferromagnetic", "kind_of_order_is_decided_in_this_method": false}, "notes_on_the_results": {"notes": ["The Born charges, as means over directions and each element's atoms, are 2.96 for Ba, 2.07 for Pd, 3.73 for Cr and −1.56 for O. A line's dipole needn't follow from the mean Born charges, since their principal values run from −3.60 to −0.40 for O.", "The remaining notes are on the crystal's structure and ground state.", "The magnetic order is undecided, since the lowest states are too close to rank with confidence.", "The gap depends on the order: in r²SCAN and on the same k-points, another state, with opposed spins and no net moment, has a gap that is 0.06 eV wider.", "Without a U, the gap in r²SCAN of a compound with moments on an open d shell can be several times too narrow."]}, "run_times": {"this_property": ["r²SCAN finite-difference Γ-point phonons with their ground state (12 atoms, 81 k-points, spin-polarised): 2.1 min on 16 vCPUs (Intel Xeon).", "r²SCAN single point with Berry-phase polarisation (12 atoms, 144 k-points, spin-polarised): 18 s on 4 vCPUs (Intel Xeon).", "r²SCAN single point with Berry-phase polarisation, 12 runs (12 atoms, 144 k-points, spin-polarised): 9 to 55 s each on 16 vCPUs, summing to 4.9 min.", "HSE06 single point (12 atoms, 24 k-points, spin-polarised): 39 s on 16 vCPUs (Intel Xeon).", "HSE06 DFPT permittivity and Born charges with their ground state (12 atoms, 24 k-points, further k-points of its own for the field's response, spin-polarised): 97 s on 16 vCPUs (AMD EPYC).", "Together these used 2.5 vCPU-hours."]}}